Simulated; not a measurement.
{"formula": "Pd2NiAl", "space_group": "I4/mmm", "property": "magnetic moments under pressure", "method": {"name": "r²SCAN, from cells of slightly less and more volume with the shape and atoms relaxed, at 0 K", "program": "dft", "known_error": "In our tests of r²SCAN on three strongly magnetic metals, the net moment's fall with pressure was within 12% of the measured one in two of them, but three times too small in YFe₂, and in 29 crystals whose d ln m/d ln V was 1 or more, another meta-GGA found no magnetic order in half, and typically differed by a factor of two in the rest."}, "notes": ["The remaining notes are on the crystal's structure and ground state.", "r²SCAN can give a metal moments that are too large, or that the real one lacks, and can choose the wrong order."], "caution": "Some of these results are doubtful; see the notes after them.", "structure": {"cell": {"a": 3.982, "c": 6.748}, "sites": [["Pd", "4d", 0, 0.5, 0.25], ["Ni", "2a", 0, 0, 0], ["Al", "2b", 0, 0, 0.5]], "relaxed_in": "r²SCAN", "starting_structure": "a calculated one from the Alexandria database"}, "values": {"log_moment_slope_with_log_volume": 3.5, "hydrostatic_bulk_modulus_GPa": 183}, "ground_state": {"method": "r²SCAN", "program": "dft", "energy_above_hull_meV_per_atom": 77, "magnetic_order": "antiferromagnetic"}, "notes_on_the_results": {"notes": ["With 2% less and more volume (steps of 0.02 in ln V), and the shape and atoms relaxed, in the same magnetic order, the pressure changes by +3.83 and −3.48 GPa, which is a bulk modulus of 183 GPa. Each 1% of volume changes a by 0.29% and c by 0.41%.", "The integral of the spin density's size, which is 0.17 μB per atom, changes by −7.23% when squeezed and by +6.76% when stretched, so d ln m/d ln V is 3.50.", "Its elastic constants didn't settle whether the structure is mechanically stable, and these results are for it with its symmetry kept.", "The remaining notes are on the crystal's structure and ground state.", "In its magnetic order, a distortion strains the crystal by up to 0.2%, which is averaged out in the structure that is given."]}, "run_times": {"this_property": ["r²SCAN relaxation in a fixed cell, 8 runs (8 atoms, 810 k-points, spin-polarised, 1 step): 11 to 20 s each on 16 vCPUs (AMD EPYC), summing to 2.0 min."]}}